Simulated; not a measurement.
{"formula": "CsTl2IF2", "space_group": "P2_1/m", "property": "refractive index and optical absorption", "method": {"name": "r²SCAN with spin–orbit coupling, by independent particles, with the shift that would give HSE06's gap without the coupling, and without excitons, local fields or phonons", "program": "dft", "known_error": "In our tests it missed 15 measured gaps of compounds of Tl, Pb or Bi by 0.4 eV on average, mostly too low, and eight refractive indices were 4% too high."}, "notes": ["Each transition is smeared by 0.1 eV, which limits how well an onset is placed.", "In our tests on five halides of Tl or Pb, HSE06's gap with the coupling was 0.4 to 1.0 eV narrower than the measured one.", "The remaining notes are on the crystal's structure and ground state.", "Without spin–orbit coupling, the gap in r²SCAN+rVV10 of a halide of Tl or Pb is typically about 10% too narrow.", "With spin–orbit coupling a gap in r²SCAN+rVV10 is usually too narrow, so it needn't be nearer the real one than the gap without."], "structure": {"cell": {"a": 7.294, "b": 6.602, "c": 7.65, "beta": 100.42}, "sites": [["Cs", "2e", 0.158, 0.25, 0.4616], ["Tl", "2e", 0.0948, 0.25, 0.9686], ["Tl", "2e", 0.6003, 0.25, 0.1743], ["I", "2e", 0.6633, 0.25, 0.7292], ["F", "4f", 0.1447, 0.5153, 0.7611]], "relaxed_in": "r²SCAN+rVV10", "starting_structure": "a calculated one from the Alexandria database"}, "values": {"refractive_index_at_long_wavelengths": 2.03, "electronic_permittivity": 4.13, "refractive_index_at_589_nm": 2.13, "refractive_index_at_589_nm_by_polarisation": {"along b": 2.06, "at 36° from a": 2.11, "at 47° from c": 2.23}, "birefringence_at_long_wavelengths": 0.119, "birefringence_at_589_nm": 0.161, "abbe_number": 13, "onset_of_direct_absorption_at_1_per_μm_eV": 3.62, "onset_above_band_gap_eV": 0.08, "onset_of_direct_absorption_at_10_per_μm_eV": 3.78, "direct_absorption_at_589_nm_per_μm": 0, "efficiency_of_an_ideal_solar_cell_0.5_μm_thick_by_direct_absorption_percent": 0.8}, "ground_state": {"method": "r²SCAN+rVV10", "program": "dft", "energy_above_hull_meV_per_atom": 16, "magnetic_order": "none"}, "notes_on_the_results": {"notes": ["Every transition is moved up by 0.41 eV, which without the coupling would make the least direct gap 3.96 eV, as in HSE06. The coupling narrows r²SCAN's least direct gap by 0.34 eV, to 3.22 eV, which the shift makes 3.62 eV. It narrows r²SCAN's band gap by 0.30 eV, and the same change turns the 3.84 eV in HSE06 into 3.55 eV.", "The polarisations' onsets lie close together: their spread, from where one reaches 1 per μm to where all do, is 0.03 eV.", "Up to 11 eV, the mean ε₂, smoothed by 0.1 eV, has a peak of 5.3 at 4.9 eV.", "Without the coupling, by the same functional and shift, absorption would reach 1 per μm at 3.96 eV, which is 0.12 eV above its band gap of 3.84 eV; the spread between polarisations would be 0.10 eV; the index at 589 nm would be 2.09; the Abbe number would be 15.3; a film's efficiency would be 0.0%."]}, "run_times": {"this_property": ["r²SCAN single point, 2 runs (12 atoms): 13 s (24 k-points) and 33 s (120 k-points) on 4 vCPUs (Intel Xeon).", "r²SCAN single point with band energies, 3 runs (12 atoms, 24 k-points): from 6 s (bands at 54 k-points) to 8 s (bands at 74 k-points) on 16 vCPUs (AMD EPYC), summing to 21 s.", "HSE06 single point with band energies (12 atoms, 18 k-points, bands at 9 k-points): 19 s on 16 vCPUs (AMD EPYC).", "r²SCAN+SOC single point with band energies (12 atoms, 24 k-points, with a search for the band edges over many further k-points): 16 s on 16 vCPUs (AMD EPYC).", "r²SCAN+SOC single point with independent-particle optics (12 atoms, 90 k-points, 720-point k-mesh for the optics, 260 bands): 5.6 min on 16 vCPUs (AMD EPYC).", "r²SCAN single point with independent-particle optics (12 atoms, 90 k-points, 720-point k-mesh for the optics, 130 bands): 37 s on 16 vCPUs (AMD EPYC).", "r²SCAN single point with independent-particle optics (12 atoms, 48 k-points, 12-point k-mesh for the optics, 130 bands, k·p interpolation between the k-points): 89 s on 4 vCPUs (Intel Xeon).", "Together these used 2.1 vCPU-hours."]}}